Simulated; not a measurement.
{"film": "amorphous In–Ga oxide (In:Ga = 1:1)", "defect": "one H in an oxygen vacancy", "method": "Plane-wave PAW DFT in VASP 6.6.1, with the potentials In_d, Ga_d_GW, Zn, O and H, at 450 eV, in a periodic amorphous cell of about 72 metal atoms, made self-consistent at the one k-point (¼, ¼, ¼). Each run begins with a rough one in PBEsol, which in a charged cell gives a BRMIX warning, as it starts from neutral atoms. Every run is a single point at a structure that r²SCAN relaxed in our DFT code, in a cell that a learned potential had quenched. A defect's structure is a minimum from a search about one site. It needn't be the lowest there, nor its charge the stable one. The cell has one defect for about 100 O, and a uniform background cancels any charge. Its O are matched to the perfect film's by the least movement, which also names any vacant site, and a distance from the defect is from the nearest of that site and its H. r²SCAN and LAK are meta-GGAs, and HSE06 is a screened hybrid. A quadrupole coupling, as NMR sees it, is C_Q = eQV_zz/h, where V_zz is the largest principal value in size of the electric field gradient at the nucleus, with the atoms at rest and no spin. η is that tensor's asymmetry, from 0 to 1, and near 1 the sign of C_Q means little. Q is 2.85783 for ²H, −25.58 for ¹⁷O, 772 for ¹¹⁵In, 107 for ⁷¹Ga and 122 for ⁶⁷Zn, in mb (Pyykkö, Mol. Phys. 116, 1328, 2018), the last good to 8%. The cores are frozen, so their polarisation is left out. The atoms described are any H, any hydroxyl's O, the nearest metal to any H on metal and, where electrons are trapped, the nearby metal or pair of metals whose spheres gain most s electrons in r²SCAN. Beside an H, those must also match the metals that hold the electrons in our DFT code. If that leaves no O or no metal, the most changed one is added, which is that within 4 Å whose 1s level the defect moves most, up or down. In, Ga and Zn count as bonded to O within 2.65, 2.35 and 2.5 Å, and to H within 2.45, 2.2 and 2.25, and H to O within 1.3.", "film's_making": "The film is modelled by 8 cubic, periodic and stoichiometric cells of 180 atoms, with no surface and no hydrogen of their own. A learned potential cooled each from a melt, at 10 K/ps from 1,900 to 700 K, at no pressure. r²SCAN relaxed the cells to zero pressure, though a cube keeps a shear stress of about 1 GPa, and aged them: it put a vacancy (neutral, and +2) or a proton at each O, or a hydride beside each metal atom, relaxed, undid that and relaxed again, and kept any form that was over 0.04 eV lower with no O–O or metal–metal bond. A wider search can still find lower ones. A sputtered or ALD film isn't made so, and its structure may differ.", "known_errors": "Against PySCF's r²SCAN with all electrons in 11 small molecules, the gradients at In, Ga and Zn were on average 10 to 12% too small with the usual potentials, and 2 to 4% with semicore ones, which free the next s and p shells. With either they were about 4% too small at O, and 3% too large at H. In four cells of amorphous InGaZnO₄, semicore potentials raised In's by 10%, Ga's by 9% and Zn's by 4%. No value here is corrected for that. In five defects' cells with the usual potentials, a cutoff of 600 eV or four k-points moved an element's in r²SCAN by under 1% on average. No larger cell was tried, and no second code has repeated a film.", "lab_check": "Against seven measured couplings of Zn, Ga and O in crystalline oxides and hydroxides, r²SCAN's median miss was 20%, which misses our bar of 15%, LAK's 20% and HSE06's 18%. r²SCAN's were 20 to 26% too small at three Ga, 43% at the one Zn, and up to 17% too large at three O. With semicore potentials, which we tried afterwards, its median miss was 18%. We found none at In or H, or in a film.", "series": "Quadrupole couplings: single H atoms in oxygen vacancies in amorphous In–Ga oxide (In:Ga = 1:1)", "cell": {"name": "cell 7, site 87", "atoms_with_no_defect": "In36 Ga36 O108", "side_Å": 13.26, "film's_density_g/cm³": 6.02}, "charge": "−1", "hydrogen_is": "H on metal", "metals_about_the_vacant_site_in_the_perfect_film": "InGa2", "atoms_within_4_Å_of_the_defect_or_described_below,_by_their_numbers_in_this_cell,_xyz_in_Å": "the vacant site: -0.02 0.27 -0.10; H 179: 0.00 0.00 0.00; Ga 49: 1.40 0.28 0.80; In 10: -0.43 -1.22 -1.32; O 97: 1.36 2.09 1.10; O 155: -1.21 2.59 -0.71; O 138: 1.08 -0.61 2.39; O 107: -2.08 -0.24 -1.99; O 157: 0.83 0.95 -2.77; O 91: 2.87 0.00 -0.30; O 76: -1.52 -1.56 1.94; O 135: 1.07 -2.69 0.51; Ga 48: -0.16 3.10 0.74; Ga 66: 0.26 -2.35 2.22; O 111: 1.05 -1.74 -2.63; Ga 43: -3.40 0.21 -0.87; O 146: -1.21 -3.11 -0.94; In 26: -0.45 2.59 -2.74; O 121: -3.47 0.50 1.00; Ga 67: -2.86 -0.41 2.49; In 0: 2.68 1.83 -2.32; O 98: -1.35 3.26 2.08; O 95: 1.34 3.52 -1.93; In 3: 3.15 -1.52 -1.92; Ga 61: 0.56 -0.43 -4.09; In 16: -2.13 0.24 -4.43", "about_this_form": ["A wider search in r²SCAN has since found a lower form at this site and charge.", "In r²SCAN this form's highest filled level lies over the conduction edge or within 0.3 eV of it, so in a larger cell the band may take its electrons.", "Its H is bonded as at charge +1, and metals nearby trap the two further electrons. Except in Ga-rich films with no In, such forms nearly always lie over their site's form at +1 in HSE06, even with the Fermi level at the conduction edge.", "The film doesn't go back once this defect is undone, so its changes include a lasting rearrangement."], "nuclei": [{"nucleus": "²H of atom 179", "is": "an H on metal", "neighbours_(and_how_many_O_each_metal_has)": "Ga at 1.64 Å (3 O), In at 1.85 Å (3 O); nearest O at 2.69 and 2.73 Å", "C_Q_MHz": {"r²SCAN": 0.085, "LAK": 0.088, "HSE06": 0.087}, "η": {"r²SCAN": 0.25, "LAK": 0.25, "HSE06": 0.25}}, {"nucleus": "¹⁷O of atom 97", "is": "the most changed O within 4 Å", "neighbours_(and_how_many_O_each_metal_has)": "Ga at 1.83 Å (3 O), Ga at 1.86 Å (4 O), In at 2.31 Å (6 O)", "from_the_defect_Å": 2.58, "in_the_perfect_film": "Ga at 1.86 Å (4 O), Ga at 1.90 Å (5 O), In at 2.10 Å (6 O)", "moved_from_there_Å": 0.28, "in_the_perfect_film_in_r²SCAN": {"C_Q_MHz": 4.94, "η": 0.05}, "C_Q_MHz": {"r²SCAN": 5.05, "LAK": 4.68, "HSE06": 5.28}, "η": {"r²SCAN": 0.38, "LAK": 0.39, "HSE06": 0.38}}, {"nucleus": "⁷¹Ga of atom 49", "is": "the nearest metal to an H on metal", "neighbours": "O at 1.83, 1.85 and 1.86 Å; H at 1.64 Å; nearest metal In at 3.17 Å", "from_the_defect_Å": 1.64, "in_the_perfect_film": "O at 1.82, 1.83, 1.86 and 1.88 Å; nearest metal Ga at 2.78 Å", "moved_from_there_Å": 0.23, "in_the_perfect_film_in_r²SCAN": {"C_Q_MHz": 10.4, "η": 0.44}, "C_Q_MHz": {"r²SCAN": 13.5, "LAK": 13.4, "HSE06": 14.4}, "η": {"r²SCAN": 0.49, "LAK": 0.5, "HSE06": 0.49}}, {"nucleus": "⁷¹Ga of atom 61", "is": "a metal with a share of the trapped electrons", "neighbours": "O at 1.84, 1.94 and 2.02 Å; nearest metal In at 2.79 Å", "from_the_defect_Å": 4.09, "in_the_perfect_film": "O at 1.81, 1.88, 1.90, 2.09 and 2.11 Å; nearest metal Ga at 2.90 Å", "moved_from_there_Å": 0.74, "s_electrons_gained_in_r²SCAN": 0.12, "in_the_perfect_film_in_r²SCAN": {"C_Q_MHz": -31.8, "η": 0.6}, "C_Q_MHz": {"r²SCAN": -22.2, "LAK": -23.6, "HSE06": -23.5}, "η": {"r²SCAN": 0.87, "LAK": 0.86, "HSE06": 0.84}}, {"nucleus": "¹¹⁵In of atom 16", "is": "a metal with a share of the trapped electrons", "neighbours": "O at 2.18, 2.19, 2.22, 2.31 and 2.49 Å; nearest metal Ga at 2.79 Å", "from_the_defect_Å": 4.82, "in_the_perfect_film": "O at 2.13, 2.16, 2.17, 2.18, 2.24 and 2.28 Å; nearest metal In at 3.24 Å", "moved_from_there_Å": 0.31, "s_electrons_gained_in_r²SCAN": 0.1, "in_the_perfect_film_in_r²SCAN": {"C_Q_MHz": 128, "η": 0.48}, "C_Q_MHz": {"r²SCAN": -190, "LAK": -202, "HSE06": -211}, "η": {"r²SCAN": 0.6, "LAK": 0.54, "HSE06": 0.56}}], "other_atoms_within_4_Å": {"columns": "the atom (and its neighbours), its distance from the defect in Å, C_Q in MHz in the perfect film in r²SCAN, the same here in r²SCAN, LAK and HSE06, and η here in r²SCAN", "rows": ["In 10 (3 O and 1 H, was 5 O) 1.85 166 -205 -202 -218 0.88", "O 155 (In2Ga) 2.68 4.77 4.76 4.38 4.97 0.46", "O 138 (InGa2) 2.69 5.57 5.28 4.92 5.49 0.50", "O 107 (In2Ga) 2.83 4.75 5.82 5.42 6.04 0.32", "O 157 (In2Ga, was In3Ga) 2.88 -2.97 2.83 2.47 3.05 0.14", "O 91 (In2Ga, was In3Ga) 2.89 -2.29 4.42 4.17 4.60 0.66", "O 76 (Ga3) 2.92 5.06 3.95 3.67 4.14 0.67", "O 135 (InGa2) 2.94 2.53 -2.26 -2.15 -2.33 0.70", "Ga 48 (4 O, was 5 O) 2.95 -28.0 -10.1 -10.0 -10.5 0.50", "Ga 66 (5 O) 3.24 19.8 16.6 16.7 17.1 0.76", "O 111 (In3Ga) 3.32 2.02 2.83 2.65 2.93 0.29", "Ga 43 (4 O) 3.46 -19.2 -21.2 -21.3 -22.3 0.79", "O 146 (In2Ga) 3.47 6.48 6.36 5.94 6.60 0.42", "In 26 (5 O) 3.54 240 -206 -204 -219 0.65", "O 121 (InGa2) 3.63 5.24 4.44 4.19 4.57 0.81", "Ga 67 (4 O) 3.81 15.5 -22.7 -22.7 -23.5 0.65", "In 0 (5 O, was 6 O) 3.83 -378 344 341 362 0.55", "O 98 (InGa2, was Ga3) 3.94 6.02 3.99 3.62 4.17 0.74", "O 95 (In2Ga2, was In2Ga) 3.97 3.69 2.18 2.03 2.27 0.11", "In 3 (5 O, was 6 O) 3.99 342 291 286 303 0.22"]}, "run_times": ["r²SCAN ground state, with core levels and field gradients, in VASP, 2 runs (180 atoms): 441 to 663 s each on 16 vCPUs (AMD EPYC, Intel Xeon).", "LAK ground state, with core levels and field gradients, in VASP (180 atoms): 819 s on 16 vCPUs (AMD EPYC).", "HSE06 ground state, with core levels and field gradients, in VASP (180 atoms): 2,352 s on 16 vCPUs (AMD EPYC)."]}